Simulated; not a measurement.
{"material": "amorphous Si₀.₈Zr₀.₂O₂ on 4H-SiC", "family": "amorphous insulators on GaN and silicon carbide", "design": {"channel": "4H-SiC", "host": "Si", "guest": "Zr", "share": 0.2, "nitrogen": 0}, "what": "one periodic stack of amorphous Si₀.₈Zr₀.₂O₂ and 4H-SiC(0001), with two interfaces", "formula": "Zr7C120H24O82Si148", "method": "Quenched from the melt with the learned potential PET-MAD, and partly relaxed in r²SCAN with the channel's inner planes held. The barriers use this stack's line-up, HSE06 edges for the channel, and dielectric-dependent PBE0 edges for the vibrating glass. The channel is two mirrored halves, whose backs are capped with hydrogen and face each other across a gap.", "check_against_measurements": {"summary": "Barriers for holes were compared with 18 photoemission values from three groups, mostly of simple oxides on GaN. A change of insulator within one group's values was 0.63 eV off, against 1.03 eV for predicting no change, but among the metal oxides alone it was hardly better than predicting no change. Barriers for electrons failed the same check (1.6 eV off, no better than no change), and oxynitrides, the interface's own dipole and the other properties are unchecked.", "properties": {"barrier for holes": {"bar": "missed, with an error in a change of 0.63 eV, where 0.5 was allowed and predicting no change gives 1.03", "least_change_taken_as_resolved": "0.65 eV"}}, "failed": {"barrier for electrons": "an error in a change of 1.63 eV, against a bar of 0.50 and 1.60 for predicting no change"}}, "known_limit": "Against 12 measured cases on GaN and SiC, ten of this method's conduction edges were within about 0.8 eV, as often high as low. MgO's was about 3 eV too low, and that of an oxide of Al and Ti 1.5 eV too high. So a change in the barrier for electrons between insulators was no better than predicting none.", "caveats": ["By our own rule, a cell is partly crystallised if its cations' strongest Bragg peak is over half a perfect crystal's. Glassy ones have 0.15 to 0.4 of it, and some lie between.", "The hybrid's gaps of these glasses can miss those of real films by about 2 eV either way. Silica's is 9.9 eV against a measured 8.9 (Afanas'ev and Stesmans, 2000), and MgO's barriers on GaN are 2.3 eV for holes and 0.1 for electrons, against a measured 1.2 and 2.8 (Supardan and colleagues, 2019)."], "against_photoemission": "This very pair wasn't compared. In the check's SiO₂ on 4H-SiC, the insulator's conduction edge over the channel's valence edge is 0.13 eV above one group's measured value, and the barrier for holes is 0.88 eV above one group's measured value. This design may miss by another amount.", "quench_ps": 13.8, "partly_crystallised": false, "strongest_bragg_peak_of_the_cations": 0.278, "barriers_ev": {"electrons": 1.982, "holes": 3.862}, "r2scan_gap_at_one_k_point_ev": 1.878, "largest_force_left_ev_angstrom": 0.28, "structure_from_learned_potential": {"lattice_angstrom": [[9.228, 5.328, 0.0], [-9.228, 5.328, 0.0], [0.0, 0.0, 46.574]], "sites_fractional": [["Si", 0.0018, 0.4966, 0.5872], ["Si", 0.1676, 0.8379, 0.5885], ["Si", 0.002, 0.0098, 0.5881], ["Si", 0.165, 0.3306, 0.5869], ["Si", 0.3326, 0.6678, 0.5888], ["Si", 0.3332, 0.1635, 0.5874], ["Si", 0.4914, 0.4972, 0.5892], ["Si", 0.6726, 0.8341, 0.5904], ["Si", 0.4962, 0.0008, 0.5897], ["Si", 0.6653, 0.3434, 0.5905], ["Si", 0.8393, 0.6721, 0.5898], ["Si", 0.8302, 0.1717, 0.5882], ["C", 0.1655, 0.6689, 0.5755], ["C", 0.333, 0.9984, 0.5737], ["C", 0.1693, 0.1674, 0.5738], ["C", 0.33, 0.5013, 0.5744], ["C", 0.5033, 0.8356, 0.5768], ["C", 0.4976, 0.3341, 0.5753], ["C", 0.666, 0.6639, 0.5765], ["C", 0.8328, 0.0044, 0.5752], ["C", 0.6622, 0.1709, 0.5765], ["C", 0.836, 0.5032, 0.5757], ["C", 0.0015, 0.84, 0.5754], ["C", 0.9989, 0.332, 0.5735], ["Si", 0.1665, 0.6672, 0.5345], ["Si", 0.3332, 0.9994, 0.5339], ["Si", 0.1671, 0.1664, 0.5338], ["Si", 0.3329, 0.5004, 0.5342], ["Si", 0.501, 0.834, 0.5353], ["Si", 0.4999, 0.3336, 0.5346], ["Si", 0.6665, 0.6659, 0.5353], ["Si", 0.833, 0.0007, 0.5346], ["Si", 0.6653, 0.1675, 0.5351], ["Si", 0.8334, 0.5004, 0.5348], ["Si", 0.0003, 0.8346, 0.5346], ["Si", 0.9997, 0.3329, 0.5337], ["C", 0.1667, 0.5, 0.5209], ["C", 0.3333, 0.8333, 0.5209], ["C", 0.1667, 1.0, 0.5209], ["C", 0.3333, 0.3333, 0.5209], ["C", 0.5, 0.6667, 0.5209], ["C", 0.5, 0.1667, 0.5209], ["C", 0.6667, 0.5, 0.5209], ["C", 0.8333, 0.8333, 0.5209], ["C", 0.6667, 1.0, 0.5209], ["C", 0.8333, 0.3333, 0.5209], ["C", 0.0, 0.6667, 0.5209], ["C", 0.0, 0.1667, 0.5209], ["Si", 0.1667, 0.5, 0.4803], ["Si", 0.3333, 0.8333, 0.4803], ["Si", 0.1667, 1.0, 0.4803], ["Si", 0.3333, 0.3333, 0.4803], ["Si", 0.5, 0.6667, 0.4803], ["Si", 0.5, 0.1667, 0.4803], ["Si", 0.6667, 0.5, 0.4803], ["Si", 0.8333, 0.8333, 0.4803], ["Si", 0.6667, 1.0, 0.4803], ["Si", 0.8333, 0.3333, 0.4803], ["Si", 0.0, 0.6667, 0.4803], ["Si", 0.0, 0.1667, 0.4803], ["C", 0.1667, 0.6667, 0.4667], ["C", 0.3333, 0.0, 0.4667], ["C", 0.1667, 0.1667, 0.4667], ["C", 0.3333, 0.5, 0.4667], ["C", 0.5, 0.8333, 0.4667], ["C", 0.5, 0.3333, 0.4667], ["C", 0.6667, 0.6667, 0.4667], ["C", 0.8333, 0.0, 0.4667], ["C", 0.6667, 0.1667, 0.4667], ["C", 0.8333, 0.5, 0.4667], ["C", 0.0, 0.8333, 0.4667], ["C", 0.0, 0.3333, 0.4667], ["Si", 0.1667, 0.6667, 0.4262], ["Si", 0.3333, 0.0, 0.4262], ["Si", 0.1667, 0.1667, 0.4262], ["Si", 0.3333, 0.5, 0.4262], ["Si", 0.5, 0.8333, 0.4262], ["Si", 0.5, 0.3333, 0.4262], ["Si", 0.6667, 0.6667, 0.4262], ["Si", 0.8333, 0.0, 0.4262], ["Si", 0.6667, 0.1667, 0.4262], ["Si", 0.8333, 0.5, 0.4262], ["Si", 0.0, 0.8333, 0.4262], ["Si", 0.0, 0.3333, 0.4262], ["C", 1.0, 0.5, 0.4128], ["C", 0.1667, 0.8333, 0.4128], ["C", 0.0, 0.0, 0.4128], ["C", 0.1667, 0.3333, 0.4128], ["C", 0.3333, 0.6667, 0.4128], ["C", 0.3333, 0.1667, 0.4128], ["C", 0.5, 0.5, 0.4128], ["C", 0.6667, 0.8333, 0.4128], ["C", 0.5, 1.0, 0.4128], ["C", 0.6667, 0.3333, 0.4128], ["C", 0.8333, 0.6667, 0.4128], ["C", 0.8333, 0.1667, 0.4128], ["Si", 1.0, 0.5, 0.3722], ["Si", 0.1667, 0.8333, 0.3722], ["Si", 0.0, 0.0, 0.3722], ["Si", 0.1667, 0.3333, 0.3722], ["Si", 0.3333, 0.6667, 0.3722], ["Si", 0.3333, 0.1667, 0.3722], ["Si", 0.5, 0.5, 0.3722], ["Si", 0.6667, 0.8333, 0.3722], ["Si", 0.5, 1.0, 0.3722], ["Si", 0.6667, 0.3333, 0.3722], ["Si", 0.8333, 0.6667, 0.3722], ["Si", 0.8333, 0.1667, 0.3722], ["C", 0.1667, 0.6667, 0.3586], ["C", 0.3333, 0.0, 0.3586], ["C", 0.1667, 0.1667, 0.3586], ["C", 0.3333, 0.5, 0.3586], ["C", 0.5, 0.8333, 0.3586], ["C", 0.5, 0.3333, 0.3586], ["C", 0.6667, 0.6667, 0.3586], ["C", 0.8333, 0.0, 0.3586], ["C", 0.6667, 0.1667, 0.3586], ["C", 0.8333, 0.5, 0.3586], ["C", 0.0, 0.8333, 0.3586], ["C", 0.0, 0.3333, 0.3586], ["H", 0.1667, 0.6667, 0.3356], ["H", 0.3333, 0.0, 0.3356], ["H", 0.1667, 0.1667, 0.3356], ["H", 0.3333, 0.5, 0.3356], ["H", 0.5, 0.8333, 0.3356], ["H", 0.5, 0.3333, 0.3356], ["H", 0.6667, 0.6667, 0.3356], ["H", 0.8333, 0.0, 0.3356], ["H", 0.6667, 0.1667, 0.3356], ["H", 0.8333, 0.5, 0.3356], ["H", 0.0, 0.8333, 0.3356], ["H", 0.0, 0.3333, 0.3356], ["Si", 0.9987, 0.4987, 0.9992], ["Si", 0.1701, 0.8443, 0.0001], ["Si", 0.9976, 0.9986, 0.0002], ["Si", 0.167, 0.3393, 0.0062], ["Si", 0.3355, 0.6722, 0.999], ["Si", 0.3298, 0.1765, 0.9985], ["Si", 0.4957, 0.5035, 0.9983], ["Si", 0.6656, 0.8391, 0.0023], ["Si", 0.5045, 0.0117, 0.9991], ["Si", 0.6671, 0.3362, 0.9993], ["Si", 0.8306, 0.6738, 0.9994], ["Si", 0.84, 0.1693, 0.0029], ["C", 0.1661, 0.6704, 0.0113], ["C", 0.3373, 0.0107, 0.0126], ["C", 0.1631, 0.1671, 0.0143], ["C", 0.336, 0.508, 0.0147], ["C", 0.4974, 0.8403, 0.0131], ["C", 0.5002, 0.3383, 0.0122], ["C", 0.6627, 0.6684, 0.0132], ["C", 0.835, 0.0017, 0.0151], ["C", 0.6713, 0.1718, 0.0135], ["C", 0.8336, 0.505, 0.0115], ["C", 1.0, 0.835, 0.0139], ["C", 0.999, 0.3383, 0.0163], ["Si", 0.1665, 0.6671, 0.0533], ["Si", 0.3345, 0.0024, 0.0536], ["Si", 0.166, 0.1655, 0.0546], ["Si", 0.3351, 0.5025, 0.0547], ["Si", 0.4989, 0.8346, 0.0539], ["Si", 0.5, 0.3342, 0.0534], ["Si", 0.6656, 0.6661, 0.0539], ["Si", 0.834, 0.0002, 0.0549], ["Si", 0.6669, 0.1673, 0.0542], ["Si", 0.8334, 0.501, 0.0534], ["Si", 0.9999, 0.8334, 0.0542], ["Si", 0.9992, 0.3343, 0.0556], ["C", 0.1667, 0.5, 0.0675], ["C", 0.3333, 0.8333, 0.0675], ["C", 0.1667, 1.0, 0.0675], ["C", 0.3333, 0.3333, 0.0675], ["C", 0.5, 0.6667, 0.0675], ["C", 0.5, 0.1667, 0.0675], ["C", 0.6667, 0.5, 0.0675], ["C", 0.8333, 0.8333, 0.0675], ["C", 0.6667, 1.0, 0.0675], ["C", 0.8333, 0.3333, 0.0675], ["C", 0.0, 0.6667, 0.0675], ["C", 0.0, 0.1667, 0.0675], ["Si", 0.1667, 0.5, 0.1081], ["Si", 0.3333, 0.8333, 0.1081], ["Si", 0.1667, 1.0, 0.1081], ["Si", 0.3333, 0.3333, 0.1081], ["Si", 0.5, 0.6667, 0.1081], ["Si", 0.5, 0.1667, 0.1081], ["Si", 0.6667, 0.5, 0.1081], ["Si", 0.8333, 0.8333, 0.1081], ["Si", 0.6667, 1.0, 0.1081], ["Si", 0.8333, 0.3333, 0.1081], ["Si", 0.0, 0.6667, 0.1081], ["Si", 0.0, 0.1667, 0.1081], ["C", 0.1667, 0.6667, 0.1217], ["C", 0.3333, 0.0, 0.1217], ["C", 0.1667, 0.1667, 0.1217], ["C", 0.3333, 0.5, 0.1217], ["C", 0.5, 0.8333, 0.1217], ["C", 0.5, 0.3333, 0.1217], ["C", 0.6667, 0.6667, 0.1217], ["C", 0.8333, 0.0, 0.1217], ["C", 0.6667, 0.1667, 0.1217], ["C", 0.8333, 0.5, 0.1217], ["C", 0.0, 0.8333, 0.1217], ["C", 0.0, 0.3333, 0.1217], ["Si", 0.1667, 0.6667, 0.1622], ["Si", 0.3333, 0.0, 0.1622], ["Si", 0.1667, 0.1667, 0.1622], ["Si", 0.3333, 0.5, 0.1622], ["Si", 0.5, 0.8333, 0.1622], ["Si", 0.5, 0.3333, 0.1622], ["Si", 0.6667, 0.6667, 0.1622], ["Si", 0.8333, 0.0, 0.1622], ["Si", 0.6667, 0.1667, 0.1622], ["Si", 0.8333, 0.5, 0.1622], ["Si", 0.0, 0.8333, 0.1622], ["Si", 0.0, 0.3333, 0.1622], ["C", 1.0, 0.5, 0.1756], ["C", 0.1667, 0.8333, 0.1756], ["C", 0.0, 0.0, 0.1756], ["C", 0.1667, 0.3333, 0.1756], ["C", 0.3333, 0.6667, 0.1756], ["C", 0.3333, 0.1667, 0.1756], ["C", 0.5, 0.5, 0.1756], ["C", 0.6667, 0.8333, 0.1756], ["C", 0.5, 1.0, 0.1756], ["C", 0.6667, 0.3333, 0.1756], ["C", 0.8333, 0.6667, 0.1756], ["C", 0.8333, 0.1667, 0.1756], ["Si", 1.0, 0.5, 0.2162], ["Si", 0.1667, 0.8333, 0.2162], ["Si", 0.0, 0.0, 0.2162], ["Si", 0.1667, 0.3333, 0.2162], ["Si", 0.3333, 0.6667, 0.2162], ["Si", 0.3333, 0.1667, 0.2162], ["Si", 0.5, 0.5, 0.2162], ["Si", 0.6667, 0.8333, 0.2162], ["Si", 0.5, 1.0, 0.2162], ["Si", 0.6667, 0.3333, 0.2162], ["Si", 0.8333, 0.6667, 0.2162], ["Si", 0.8333, 0.1667, 0.2162], ["C", 0.1667, 0.6667, 0.2298], ["C", 0.3333, 0.0, 0.2298], ["C", 0.1667, 0.1667, 0.2298], ["C", 0.3333, 0.5, 0.2298], ["C", 0.5, 0.8333, 0.2298], ["C", 0.5, 0.3333, 0.2298], ["C", 0.6667, 0.6667, 0.2298], ["C", 0.8333, 0.0, 0.2298], ["C", 0.6667, 0.1667, 0.2298], ["C", 0.8333, 0.5, 0.2298], ["C", 0.0, 0.8333, 0.2298], ["C", 0.0, 0.3333, 0.2298], ["H", 0.1667, 0.6667, 0.2528], ["H", 0.3333, 0.0, 0.2528], ["H", 0.1667, 0.1667, 0.2528], ["H", 0.3333, 0.5, 0.2528], ["H", 0.5, 0.8333, 0.2528], ["H", 0.5, 0.3333, 0.2528], ["H", 0.6667, 0.6667, 0.2528], ["H", 0.8333, 0.0, 0.2528], ["H", 0.6667, 0.1667, 0.2528], ["H", 0.8333, 0.5, 0.2528], ["H", 0.0, 0.8333, 0.2528], ["H", 0.0, 0.3333, 0.2528], ["O", 0.1533, 0.2931, 0.8213], ["Si", 0.3272, 0.0018, 0.6389], ["Si", 0.9691, 0.85, 0.8262], ["O", 0.6775, 0.2598, 0.8615], ["Si", 0.0982, 0.1815, 0.6492], ["O", 0.4683, 0.999, 0.6248], ["O", 0.7461, 0.426, 0.8155], ["O", 0.0066, 0.7948, 0.9241], ["O", 0.0819, 0.0157, 0.82], ["O", 0.3563, 0.1341, 0.7312], ["O", 0.0065, 0.2517, 0.6635], ["Si", 0.647, 0.3982, 0.6598], ["O", 0.8747, 0.1753, 0.9676], ["O", 0.5596, 0.6671, 0.7781], ["Zr", 0.1212, 0.9512, 0.7036], ["Si", 0.1342, 0.1626, 0.8002], ["Si", 0.2608, 0.6131, 0.8745], ["O", 0.4586, 0.4796, 0.6233], ["O", 0.8182, 0.7926, 0.8097], ["Zr", 0.9733, 0.6157, 0.6567], ["O", 0.512, 0.9762, 0.8519], ["O", 0.6717, 0.8599, 0.9683], ["O", 0.3352, 0.5271, 0.6689], ["O", 0.3108, 0.1994, 0.9641], ["O", 0.1713, 0.6512, 0.6693], ["Si", 0.3176, 0.6617, 0.6579], ["O", 0.7751, 0.548, 0.6725], ["O", 0.3425, 0.6735, 0.9635], ["O", 0.5182, 0.8446, 0.9196], ["O", 0.2617, 0.2592, 0.6619], ["O", 0.0806, 0.3059, 0.9237], ["O", 0.7717, 0.9293, 0.7658], ["O", 0.3243, 0.6636, 0.6231], ["Si", 0.4691, 0.8363, 0.8321], ["O", 0.0116, 0.1469, 0.7789], ["O", 0.0073, 0.0329, 0.6238], ["O", 0.7308, 0.1691, 0.9249], ["O", 0.9169, 0.3207, 0.8354], ["O", 0.1834, 0.8549, 0.6244], ["O", 0.5393, 0.715, 0.7149], ["Si", 0.9027, 0.8338, 0.943], ["O", 0.3043, 0.5917, 0.9074], ["Zr", 0.5176, 0.1269, 0.7042], ["Si", 0.3851, 0.2559, 0.756], ["Si", 0.6102, 0.1881, 0.9418], ["O", 0.1226, 0.7748, 0.7219], ["O", 0.1026, 0.6988, 0.773], ["O", 0.1389, 0.5395, 0.8125], ["Zr", 0.7124, 0.9738, 0.9334], ["O", 0.3979, 0.135, 0.8643], ["O", 0.8235, 0.6939, 0.9647], ["O", 0.5134, 0.2042, 0.9177], ["Zr", 0.2975, 0.3462, 0.9386], ["O", 0.8281, 0.1945, 0.6229], ["O", 0.0595, 0.7416, 0.8232], ["Si", 0.0123, 0.3231, 0.9525], ["O", 0.2512, 0.6202, 0.7423], ["O", 0.5394, 0.1621, 0.8125], ["O", 0.593, 0.2325, 0.6691], ["O", 0.6667, 0.3232, 0.9642], ["Si", 0.6499, 0.2987, 0.7916], ["O", 0.4037, 0.701, 0.8547], ["Si", 0.8355, 0.3072, 0.7417], ["Si", 0.1685, 0.6972, 0.8029], ["O", 0.1578, 0.3483, 0.9715], ["O", 0.2503, 0.7824, 0.9236], ["O", 0.614, 0.8622, 0.8158], ["O", 0.7395, 0.8928, 0.6819], ["O", 0.8738, 0.6951, 0.6244], ["O", 0.7736, 0.2813, 0.7752], ["O", 0.6677, 0.3828, 0.6245], ["Si", 0.9326, 0.3239, 0.645], ["O", 0.5189, 0.4249, 0.6722], ["O", 0.3673, 0.3867, 0.7434], ["O", 0.1509, 0.3088, 0.621], ["O", 0.1686, 0.7023, 0.8714], ["O", 0.2777, 0.188, 0.784], ["O", 0.9636, 0.8074, 0.8607], ["Si", 0.0227, 0.6915, 0.8589], ["O", 0.9858, 0.7938, 0.6772], ["O", 0.5249, 0.0399, 0.9634], ["O", 0.995, 0.4603, 0.9641], ["O", 0.7042, 0.8357, 0.6243], ["Si", 0.1764, 0.8747, 0.9314], ["O", 0.4601, 0.8061, 0.6686], ["Si", 0.0908, 0.3947, 0.832], ["O", 0.0063, 0.0049, 0.7319], ["Si", 0.375, 0.1623, 0.8976], ["O", 0.16, 0.4512, 0.8634], ["O", 0.1845, 0.8798, 0.9661], ["O", 0.9856, 0.9767, 0.965], ["Si", 0.5294, 0.1336, 0.8468], ["O", 0.8939, 0.5289, 0.863], ["Si", 0.8099, 0.3838, 0.8433], ["Zr", 0.859, 0.8608, 0.6542], ["O", 0.3292, 0.1394, 0.6223], ["O", 0.9664, 0.4762, 0.7375], ["O", 0.6941, 0.2739, 0.7237], ["Si", 0.3607, 0.7271, 0.9303], ["O", 0.8833, 0.3997, 0.668], ["O", 0.3102, 0.0036, 0.6738], ["O", 0.5476, 0.3263, 0.7704], ["O", 0.2448, 0.019, 0.9124], ["Si", 0.5811, 0.851, 0.6934], ["Si", 0.9174, 0.0638, 0.7504], ["Si", 0.109, 0.6399, 0.7403], ["O", 0.8213, 0.8798, 0.9199], ["Si", 0.3879, 0.4222, 0.6552], ["O", 0.0397, 0.041, 0.6731], ["Si", 0.6917, 0.8129, 0.7911], ["Zr", 0.4207, 0.5923, 0.7446], ["O", 0.336, 0.8109, 0.8103], ["O", 0.8848, 0.1853, 0.7365], ["O", 0.3403, 0.2918, 0.9012], ["O", 0.0047, 0.4775, 0.6226], ["O", 0.4654, 0.4925, 0.9635], ["O", 0.5692, 0.977, 0.7106]]}, "structure_after_r2scan": {"lattice_angstrom": [[9.228, 5.328, 0.0], [-9.228, 5.328, 0.0], [0.0, 0.0, 46.574]], "sites_fractional": [["Si", 0.9982, 0.5007, 0.5855], ["Si", 0.1666, 0.833, 0.588], ["Si", 0.003, 0.0045, 0.5879], ["Si", 0.1572, 0.3339, 0.588], ["Si", 0.333, 0.6654, 0.5881], ["Si", 0.334, 0.16, 0.5883], ["Si", 0.4892, 0.492, 0.5881], ["Si", 0.6738, 0.8323, 0.5905], ["Si", 0.4957, 0.9956, 0.5889], ["Si", 0.6638, 0.3358, 0.5891], ["Si", 0.8333, 0.6646, 0.5897], ["Si", 0.8304, 0.1706, 0.5878], ["C", 0.1678, 0.6684, 0.5744], ["C", 0.332, 0.9963, 0.5736], ["C", 0.1695, 0.17, 0.5759], ["C", 0.3271, 0.4976, 0.5745], ["C", 0.5041, 0.8328, 0.5764], ["C", 0.4964, 0.3299, 0.5749], ["C", 0.6628, 0.6608, 0.5764], ["C", 0.8349, 0.0031, 0.5756], ["C", 0.6615, 0.1659, 0.576], ["C", 0.8301, 0.4997, 0.5744], ["C", 0.9988, 0.8342, 0.5756], ["C", 0.9956, 0.3327, 0.573], ["Si", 0.1674, 0.6675, 0.5342], ["Si", 0.3332, 0.9992, 0.534], ["Si", 0.1676, 0.1676, 0.5347], ["Si", 0.3318, 0.4994, 0.5343], ["Si", 0.5013, 0.8334, 0.5351], ["Si", 0.4993, 0.3324, 0.5345], ["Si", 0.6659, 0.6653, 0.5352], ["Si", 0.8334, 0.0004, 0.5348], ["Si", 0.6653, 0.1665, 0.5349], ["Si", 0.832, 0.4999, 0.5343], ["Si", 0.9997, 0.8332, 0.5347], ["Si", 0.9993, 0.333, 0.5336], ["C", 0.1667, 0.5, 0.5209], ["C", 0.3333, 0.8333, 0.5209], ["C", 0.1667, 1.0, 0.5209], ["C", 0.3333, 0.3333, 0.5209], ["C", 0.5, 0.6667, 0.5209], ["C", 0.5, 0.1667, 0.5209], ["C", 0.6667, 0.5, 0.5209], ["C", 0.8333, 0.8333, 0.5209], ["C", 0.6667, 1.0, 0.5209], ["C", 0.8333, 0.3333, 0.5209], ["C", 0.0, 0.6667, 0.5209], ["C", 0.0, 0.1667, 0.5209], ["Si", 0.1667, 0.5, 0.4803], ["Si", 0.3333, 0.8333, 0.4803], ["Si", 0.1667, 1.0, 0.4803], ["Si", 0.3333, 0.3333, 0.4803], ["Si", 0.5, 0.6667, 0.4803], ["Si", 0.5, 0.1667, 0.4803], ["Si", 0.6667, 0.5, 0.4803], ["Si", 0.8333, 0.8333, 0.4803], ["Si", 0.6667, 1.0, 0.4803], ["Si", 0.8333, 0.3333, 0.4803], ["Si", 0.0, 0.6667, 0.4803], ["Si", 0.0, 0.1667, 0.4803], ["C", 0.1667, 0.6667, 0.4667], ["C", 0.3333, 0.0, 0.4667], ["C", 0.1667, 0.1667, 0.4667], ["C", 0.3333, 0.5, 0.4667], ["C", 0.5, 0.8333, 0.4667], ["C", 0.5, 0.3333, 0.4667], ["C", 0.6667, 0.6667, 0.4667], ["C", 0.8333, 0.0, 0.4667], ["C", 0.6667, 0.1667, 0.4667], ["C", 0.8333, 0.5, 0.4667], ["C", 0.0, 0.8333, 0.4667], ["C", 0.0, 0.3333, 0.4667], ["Si", 0.1667, 0.6667, 0.4262], ["Si", 0.3333, 0.0, 0.4262], ["Si", 0.1667, 0.1667, 0.4262], ["Si", 0.3333, 0.5, 0.4262], ["Si", 0.5, 0.8333, 0.4262], ["Si", 0.5, 0.3333, 0.4262], ["Si", 0.6667, 0.6667, 0.4262], ["Si", 0.8333, 0.0, 0.4262], ["Si", 0.6667, 0.1667, 0.4262], ["Si", 0.8333, 0.5, 0.4262], ["Si", 0.0, 0.8333, 0.4262], ["Si", 0.0, 0.3333, 0.4262], ["C", 1.0, 0.5, 0.4128], ["C", 0.1667, 0.8333, 0.4128], ["C", 0.0, 0.0, 0.4128], ["C", 0.1667, 0.3333, 0.4128], ["C", 0.3333, 0.6667, 0.4128], ["C", 0.3333, 0.1667, 0.4128], ["C", 0.5, 0.5, 0.4128], ["C", 0.6667, 0.8333, 0.4128], ["C", 0.5, 1.0, 0.4128], ["C", 0.6667, 0.3333, 0.4128], ["C", 0.8333, 0.6667, 0.4128], ["C", 0.8333, 0.1667, 0.4128], ["Si", 1.0, 0.5, 0.3722], ["Si", 0.1667, 0.8333, 0.3722], ["Si", 0.0, 0.0, 0.3722], ["Si", 0.1667, 0.3333, 0.3722], ["Si", 0.3333, 0.6667, 0.3722], ["Si", 0.3333, 0.1667, 0.3722], ["Si", 0.5, 0.5, 0.3722], ["Si", 0.6667, 0.8333, 0.3722], ["Si", 0.5, 1.0, 0.3722], ["Si", 0.6667, 0.3333, 0.3722], ["Si", 0.8333, 0.6667, 0.3722], ["Si", 0.8333, 0.1667, 0.3722], ["C", 0.1667, 0.6667, 0.3586], ["C", 0.3333, 0.0, 0.3586], ["C", 0.1667, 0.1667, 0.3586], ["C", 0.3333, 0.5, 0.3586], ["C", 0.5, 0.8333, 0.3586], ["C", 0.5, 0.3333, 0.3586], ["C", 0.6667, 0.6667, 0.3586], ["C", 0.8333, 0.0, 0.3586], ["C", 0.6667, 0.1667, 0.3586], ["C", 0.8333, 0.5, 0.3586], ["C", 0.0, 0.8333, 0.3586], ["C", 0.0, 0.3333, 0.3586], ["H", 0.1667, 0.6667, 0.3356], ["H", 0.3333, 0.0, 0.3356], ["H", 0.1667, 0.1667, 0.3356], ["H", 0.3333, 0.5, 0.3356], ["H", 0.5, 0.8333, 0.3356], ["H", 0.5, 0.3333, 0.3356], ["H", 0.6667, 0.6667, 0.3356], ["H", 0.8333, 0.0, 0.3356], ["H", 0.6667, 0.1667, 0.3356], ["H", 0.8333, 0.5, 0.3356], ["H", 0.0, 0.8333, 0.3356], ["H", 0.0, 0.3333, 0.3356], ["Si", 0.9995, 0.4952, 0.999], ["Si", 0.17, 0.838, 0.0001], ["Si", 0.9982, 0.9968, 0.0003], ["Si", 0.1666, 0.3346, 0.0055], ["Si", 0.3344, 0.6671, 0.9993], ["Si", 0.3289, 0.1706, 0.9984], ["Si", 0.4941, 0.4972, 0.9974], ["Si", 0.6643, 0.8354, 0.0017], ["Si", 0.5038, 0.0083, 0.9991], ["Si", 0.6681, 0.3336, 0.9994], ["Si", 0.8318, 0.672, 0.9988], ["Si", 0.8388, 0.1661, 0.0024], ["C", 0.166, 0.6663, 0.0116], ["C", 0.3359, 0.0059, 0.0125], ["C", 0.1636, 0.1644, 0.0144], ["C", 0.3352, 0.5032, 0.0143], ["C", 0.4969, 0.8368, 0.013], ["C", 0.5002, 0.334, 0.012], ["C", 0.6624, 0.6649, 0.0124], ["C", 0.8339, 0.9985, 0.0146], ["C", 0.6709, 0.169, 0.0135], ["C", 0.8345, 0.5032, 0.0112], ["C", 0.0009, 0.8328, 0.0136], ["C", 0.9992, 0.3345, 0.0159], ["Si", 0.1662, 0.6662, 0.0534], ["Si", 0.3343, 0.0017, 0.0536], ["Si", 0.166, 0.165, 0.0546], ["Si", 0.3349, 0.5016, 0.0544], ["Si", 0.4988, 0.8341, 0.0538], ["Si", 0.4999, 0.3335, 0.0532], ["Si", 0.6653, 0.6653, 0.0535], ["Si", 0.8338, 0.9997, 0.0547], ["Si", 0.6671, 0.1667, 0.0541], ["Si", 0.8337, 0.5009, 0.0532], ["Si", 1.0, 0.833, 0.054], ["Si", 0.9992, 0.3337, 0.0554], ["C", 0.1667, 0.5, 0.0675], ["C", 0.3333, 0.8333, 0.0675], ["C", 0.1667, 1.0, 0.0675], ["C", 0.3333, 0.3333, 0.0675], ["C", 0.5, 0.6667, 0.0675], ["C", 0.5, 0.1667, 0.0675], ["C", 0.6667, 0.5, 0.0675], ["C", 0.8333, 0.8333, 0.0675], ["C", 0.6667, 1.0, 0.0675], ["C", 0.8333, 0.3333, 0.0675], ["C", 0.0, 0.6667, 0.0675], ["C", 0.0, 0.1667, 0.0675], ["Si", 0.1667, 0.5, 0.1081], ["Si", 0.3333, 0.8333, 0.1081], ["Si", 0.1667, 1.0, 0.1081], ["Si", 0.3333, 0.3333, 0.1081], ["Si", 0.5, 0.6667, 0.1081], ["Si", 0.5, 0.1667, 0.1081], ["Si", 0.6667, 0.5, 0.1081], ["Si", 0.8333, 0.8333, 0.1081], ["Si", 0.6667, 1.0, 0.1081], ["Si", 0.8333, 0.3333, 0.1081], ["Si", 0.0, 0.6667, 0.1081], ["Si", 0.0, 0.1667, 0.1081], ["C", 0.1667, 0.6667, 0.1217], ["C", 0.3333, 0.0, 0.1217], ["C", 0.1667, 0.1667, 0.1217], ["C", 0.3333, 0.5, 0.1217], ["C", 0.5, 0.8333, 0.1217], ["C", 0.5, 0.3333, 0.1217], ["C", 0.6667, 0.6667, 0.1217], ["C", 0.8333, 0.0, 0.1217], ["C", 0.6667, 0.1667, 0.1217], ["C", 0.8333, 0.5, 0.1217], ["C", 0.0, 0.8333, 0.1217], ["C", 0.0, 0.3333, 0.1217], ["Si", 0.1667, 0.6667, 0.1622], ["Si", 0.3333, 0.0, 0.1622], ["Si", 0.1667, 0.1667, 0.1622], ["Si", 0.3333, 0.5, 0.1622], ["Si", 0.5, 0.8333, 0.1622], ["Si", 0.5, 0.3333, 0.1622], ["Si", 0.6667, 0.6667, 0.1622], ["Si", 0.8333, 0.0, 0.1622], ["Si", 0.6667, 0.1667, 0.1622], ["Si", 0.8333, 0.5, 0.1622], ["Si", 0.0, 0.8333, 0.1622], ["Si", 0.0, 0.3333, 0.1622], ["C", 1.0, 0.5, 0.1756], ["C", 0.1667, 0.8333, 0.1756], ["C", 0.0, 0.0, 0.1756], ["C", 0.1667, 0.3333, 0.1756], ["C", 0.3333, 0.6667, 0.1756], ["C", 0.3333, 0.1667, 0.1756], ["C", 0.5, 0.5, 0.1756], ["C", 0.6667, 0.8333, 0.1756], ["C", 0.5, 1.0, 0.1756], ["C", 0.6667, 0.3333, 0.1756], ["C", 0.8333, 0.6667, 0.1756], ["C", 0.8333, 0.1667, 0.1756], ["Si", 1.0, 0.5, 0.2162], ["Si", 0.1667, 0.8333, 0.2162], ["Si", 0.0, 0.0, 0.2162], ["Si", 0.1667, 0.3333, 0.2162], ["Si", 0.3333, 0.6667, 0.2162], ["Si", 0.3333, 0.1667, 0.2162], ["Si", 0.5, 0.5, 0.2162], ["Si", 0.6667, 0.8333, 0.2162], ["Si", 0.5, 1.0, 0.2162], ["Si", 0.6667, 0.3333, 0.2162], ["Si", 0.8333, 0.6667, 0.2162], ["Si", 0.8333, 0.1667, 0.2162], ["C", 0.1667, 0.6667, 0.2298], ["C", 0.3333, 0.0, 0.2298], ["C", 0.1667, 0.1667, 0.2298], ["C", 0.3333, 0.5, 0.2298], ["C", 0.5, 0.8333, 0.2298], ["C", 0.5, 0.3333, 0.2298], ["C", 0.6667, 0.6667, 0.2298], ["C", 0.8333, 0.0, 0.2298], ["C", 0.6667, 0.1667, 0.2298], ["C", 0.8333, 0.5, 0.2298], ["C", 0.0, 0.8333, 0.2298], ["C", 0.0, 0.3333, 0.2298], ["H", 0.1667, 0.6667, 0.2528], ["H", 0.3333, 0.0, 0.2528], ["H", 0.1667, 0.1667, 0.2528], ["H", 0.3333, 0.5, 0.2528], ["H", 0.5, 0.8333, 0.2528], ["H", 0.5, 0.3333, 0.2528], ["H", 0.6667, 0.6667, 0.2528], ["H", 0.8333, 0.0, 0.2528], ["H", 0.6667, 0.1667, 0.2528], ["H", 0.8333, 0.5, 0.2528], ["H", 0.0, 0.8333, 0.2528], ["H", 0.0, 0.3333, 0.2528], ["O", 0.172, 0.238, 0.8218], ["Si", 0.3292, 0.9846, 0.6389], ["Si", 0.982, 0.7946, 0.8256], ["O", 0.6947, 0.2033, 0.861], ["Si", 0.0995, 0.1223, 0.6537], ["O", 0.4678, 0.9824, 0.6241], ["O", 0.7769, 0.3685, 0.8146], ["O", 0.0157, 0.8129, 0.9229], ["O", 0.0974, 0.9578, 0.8181], ["O", 0.3886, 0.0895, 0.7337], ["O", 0.9726, 0.1518, 0.6633], ["Si", 0.6391, 0.3538, 0.6585], ["O", 0.8711, 0.1723, 0.9669], ["O", 0.5706, 0.6194, 0.7791], ["Zr", 0.1156, 0.8728, 0.7031], ["Si", 0.1543, 0.1105, 0.7999], ["Si", 0.2816, 0.5709, 0.8745], ["O", 0.451, 0.4633, 0.6221], ["O", 0.8277, 0.7386, 0.8106], ["Zr", 0.9846, 0.5719, 0.6581], ["O", 0.5042, 0.9267, 0.8514], ["O", 0.6651, 0.8526, 0.9675], ["O", 0.3389, 0.5114, 0.6682], ["O", 0.3081, 0.185, 0.9638], ["O", 0.1993, 0.6633, 0.6689], ["Si", 0.3341, 0.6542, 0.6571], ["O", 0.7846, 0.4658, 0.6737], ["O", 0.3411, 0.6615, 0.964], ["O", 0.493, 0.8338, 0.9192], ["O", 0.2593, 0.2479, 0.6593], ["O", 0.0757, 0.3006, 0.9229], ["O", 0.7887, 0.8783, 0.7673], ["O", 0.3357, 0.6588, 0.6225], ["Si", 0.4807, 0.7904, 0.8321], ["O", 0.0372, 0.0982, 0.7774], ["O", 0.0212, 0.0155, 0.6239], ["O", 0.7215, 0.1578, 0.9239], ["O", 0.9391, 0.261, 0.8373], ["O", 0.1825, 0.847, 0.6238], ["O", 0.5419, 0.6609, 0.7139], ["Si", 0.9067, 0.8397, 0.9429], ["O", 0.3195, 0.5641, 0.9087], ["Zr", 0.5278, 0.0774, 0.7038], ["Si", 0.4113, 0.212, 0.7571], ["Si", 0.6106, 0.1872, 0.9422], ["O", 0.1133, 0.6941, 0.7208], ["O", 0.1144, 0.6405, 0.7725], ["O", 0.1501, 0.4807, 0.8124], ["Zr", 0.6931, 0.9598, 0.9324], ["O", 0.4202, 0.1167, 0.8652], ["O", 0.8307, 0.6963, 0.9638], ["O", 0.5211, 0.2197, 0.9187], ["Zr", 0.293, 0.3285, 0.9376], ["O", 0.8352, 0.1932, 0.6225], ["O", 0.0696, 0.6833, 0.822], ["Si", 0.0114, 0.3175, 0.9522], ["O", 0.2598, 0.5585, 0.7426], ["O", 0.547, 0.1173, 0.813], ["O", 0.5788, 0.1887, 0.6685], ["O", 0.6739, 0.3223, 0.9644], ["Si", 0.6662, 0.2442, 0.7917], ["O", 0.4264, 0.6575, 0.8552], ["Si", 0.8425, 0.2391, 0.7413], ["Si", 0.1801, 0.6382, 0.8024], ["O", 0.156, 0.3353, 0.9705], ["O", 0.2032, 0.7138, 0.9242], ["O", 0.6287, 0.821, 0.8164], ["O", 0.7507, 0.849, 0.6843], ["O", 0.8525, 0.6724, 0.625], ["O", 0.7696, 0.2024, 0.7739], ["O", 0.6565, 0.3515, 0.6236], ["Si", 0.9729, 0.2795, 0.6439], ["O", 0.5266, 0.4066, 0.6695], ["O", 0.3877, 0.3372, 0.7433], ["O", 0.1205, 0.324, 0.623], ["O", 0.1891, 0.6567, 0.8691], ["O", 0.3023, 0.1425, 0.7849], ["O", 0.9788, 0.7516, 0.8599], ["Si", 0.038, 0.6365, 0.8578], ["O", 0.9599, 0.7352, 0.6789], ["O", 0.5249, 0.0379, 0.9633], ["O", 0.9994, 0.4571, 0.964], ["O", 0.7137, 0.8349, 0.6243], ["Si", 0.1749, 0.8454, 0.9312], ["O", 0.4866, 0.7869, 0.6683], ["Si", 0.1128, 0.3413, 0.833], ["O", 0.0156, 0.9406, 0.7322], ["Si", 0.3806, 0.1377, 0.8981], ["O", 0.1902, 0.4074, 0.8635], ["O", 0.1875, 0.8602, 0.9656], ["O", 0.99, 0.9799, 0.9649], ["Si", 0.5371, 0.091, 0.8475], ["O", 0.9147, 0.4727, 0.8626], ["Si", 0.8315, 0.3249, 0.8436], ["Zr", 0.8599, 0.8306, 0.6525], ["O", 0.3344, 0.1276, 0.6233], ["O", 0.9757, 0.4069, 0.7401], ["O", 0.7143, 0.2205, 0.7207], ["Si", 0.3444, 0.6992, 0.9303], ["O", 0.973, 0.3829, 0.6681], ["O", 0.312, 0.9679, 0.6741], ["O", 0.5748, 0.29, 0.7712], ["O", 0.2867, 0.9789, 0.9121], ["Si", 0.5914, 0.8077, 0.6951], ["Si", 0.933, 0.0059, 0.7506], ["Si", 0.1136, 0.5711, 0.7407], ["O", 0.8161, 0.8783, 0.9204], ["Si", 0.3933, 0.409, 0.6542], ["O", 0.0691, 0.987, 0.6731], ["Si", 0.7035, 0.7637, 0.7925], ["Zr", 0.4346, 0.5406, 0.7451], ["O", 0.3478, 0.752, 0.8094], ["O", 0.8959, 0.1215, 0.7356], ["O", 0.3047, 0.2351, 0.9013], ["O", 0.9988, 0.5032, 0.6198], ["O", 0.4612, 0.4778, 0.9627], ["O", 0.5749, 0.925, 0.7143]]}, "definitions": "The barrier for holes is the channel's valence edge less the insulator's, and that for electrons is the insulator's conduction edge less the channel's. By our own rule, the glass's valence edge passes over one filled level for every 20 anions, which in oxides usually puts it 0.2 to 0.7 eV under the highest, and with nitrogen can put it further. Its conduction edge passes over up to as many empty levels that are spread over fewer than ten atoms.", "run_times": ["r²SCAN and HSE06 on the channel's crystal (8 atoms): 8 s on 16 vCPUs (Intel Xeon).", "melt, quench and vibrations of the glass with PET-MAD, 6 runs (105 atoms): 2,096 to 2,919 s each on 4 vCPUs (AMD EPYC).", "r²SCAN relaxation of the glass in the DFT code, 6 runs (105 atoms): 147 to 298 s each on 16 vCPUs (AMD EPYC, Intel Xeon).", "levels of the glass in the DFT code, once with HSE06 and twice with dielectric-dependent PBE0, 6 runs (105 atoms): 172 to 448 s each on 16 vCPUs (AMD EPYC, Intel Xeon).", "melt and quench of the insulator on the channel with PET-MAD, 10 runs (285 atoms): 717 to 1,153 s each on 16 vCPUs (AMD EPYC, Intel Xeon).", "r²SCAN relaxation of the stack in the DFT code, 10 runs (381 atoms): 196 to 439 s each on 16 vCPUs (Intel Xeon)."]}